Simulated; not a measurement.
{"formula": "LiBaZr2F11", "space_group": "I4/m", "property": "Seebeck coefficient against doping and temperature", "of": {"carriers": "holes"}, "method": {"name": "Boltzmann equation at a constant relaxation time, on HSE06's bands with spin–orbit coupling, as our own script fitted them to its levels and r²SCAN's", "program": "The DFT code and BoltzTraP2 26.3.1", "known_error": "In our only tests with gaps over 1 eV in r²SCAN, on three oxides and TiCoSb, whose gaps reach 2.2 eV, it fell short of all 14 measured coefficients, typically by a third."}, "notes": ["BoltzTraP2 interpolated the bands from 21 k-points that symmetry leaves distinct, and misses further points near the edges by about 2 meV.", "Each mass is that of one parabolic band with as many holes and the same conductivity or Seebeck coefficient.", "The values without an axis are for grains of all orientations side by side.", "While one sign of carrier conducts, the coefficient depends on how the relaxation time changes with energy, and not on its length. The second set of values has scattering in proportion to the density of states, which in doped crystals missed measurements by more, nearly always falling short, and sometimes had the wrong sign.", "Doping only moves the Fermi level in the static crystal's bands, which is crude at 10²¹ per cm³. Phonon drag and polarons are left out, and whether the crystal can be so doped or so heated isn't calculated.", "The remaining notes are on the crystal's structure and ground state.", "The gap of a halide in r²SCAN is typically 25 to 35% too narrow, by our tests."], "caution": "Some of these results are doubtful; see the notes after them.", "values": {"net_doping_per_cm3": [1e+18, 1e+19, 1e+20, 1e+21], "seebeck_coefficient_microvolt_per_K": {"300 K": [729, 530, 332, 129], "600 K": [781, 583, 384, 184], "900 K": [825, 627, 428, 231]}, "seebeck_coefficient_with_scattering_by_density_of_states_microvolt_per_K": {"300 K": [701, 503, 305, 110], "600 K": [769, 570, 372, 174], "900 K": [812, 613, 415, 217]}, "seebeck_coefficient_by_axis_microvolt_per_K": {"a": {"300 K": [731, 533, 335, 136], "600 K": [796, 598, 399, 202], "900 K": [843, 645, 447, 250]}, "c": {"300 K": [727, 528, 329, 123], "600 K": [769, 570, 372, 169], "900 K": [808, 610, 411, 212]}}, "conductivity_over_relaxation_time_1e18_per_ohm_m_s": {"300 K": [0.0033, 0.033, 0.32, 2.7], "600 K": [0.0016, 0.016, 0.16, 1.4], "900 K": [0.00094, 0.0094, 0.093, 0.84]}, "conductivity_over_relaxation_time_by_axis_1e18_per_ohm_m_s": {"a": {"300 K": [0.0021, 0.021, 0.2, 1.7], "600 K": [0.0011, 0.011, 0.11, 0.95], "900 K": [0.00068, 0.0068, 0.068, 0.63]}, "c": {"300 K": [0.0058, 0.058, 0.57, 4.7], "600 K": [0.0027, 0.027, 0.26, 2.2], "900 K": [0.0014, 0.014, 0.14, 1.3]}}, "fermi_level_below_the_valence_band_top_eV": {"300 K": [-0.17, -0.11, -0.05, 0.02], "600 K": [-0.4, -0.28, -0.16, -0.04], "900 K": [-0.65, -0.47, -0.29, -0.11]}, "conductivity_mass_in_electron_masses": {"300 K": [8.6, 8.6, 8.7, 11], "600 K": [17, 17, 18, 20], "900 K": [30, 30, 30, 33]}, "seebeck_mass_in_electron_masses": {"300 K": [6.2, 6.2, 6.1, 4.9], "600 K": [4.6, 4.6, 4.6, 4.2], "900 K": [4.3, 4.3, 4.3, 4.2]}, "highest_power_factor_over_relaxation_time_1e10_W_per_m_K2_s": {"300 K": 5.4, "600 K": 4.8, "900 K": 4.5}, "doping_at_that_power_factor_per_cm3": {"300 K": 5e+20, "600 K": 8e+20, "900 K": 1e+21}, "seebeck_coefficient_at_that_power_factor_microvolt_per_K": {"300 K": 198, "600 K": 201, "900 K": 231}, "gap_of_these_bands_eV": 8.3}, "structure": {"cell": {"a": 8.182, "c": 11.259}, "sites": [["Li", "4d", 0, 0.5, 0.25], ["Ba", "4e", 0, 0, 0.1943], ["Zr", "8h", 0.2145, 0.3618, 0], ["F", "4c", 0, 0.5, 0], ["F", "8h", 0.118, 0.8116, 0], ["F", "16i", 0.0726, 0.2062, 0.3951], ["F", "16i", 0.1104, 0.3246, 0.1642]], "relaxed_in": "r²SCAN", "starting_structure": "a measured one from the Crystallography Open Database"}, "ground_state": {"method": "r²SCAN", "program": "dft", "energy_above_hull_meV_per_atom": 0, "magnetic_order": "none"}, "notes_on_the_results": {"notes": ["The holes are so heavy that they may hop rather than move in bands, which the calculation assumes.", "The bands are r²SCAN's, corrected by a fit to HSE06's own levels at 24 k-points. Near the edges the fit misses a point that is left out of it by about 4 meV, on average.", "The bands have a gap of 8.30 eV, against a gap of 6.72 eV in r²SCAN with spin–orbit coupling.", "Within 0.3 eV of their top, the valence bands have maxima at the zone-boundary point k = (0.5, 0.5, 0) (2 valleys), at Γ (one valley, 0.10 eV lower), at Γ (one valley, 0.20 eV lower), at Γ (one valley, shared by 3 bands, 0.23 eV lower) and further off at other points. Here k is in the reciprocal axes of the conventional cell. Valleys with a barrier of under 15 meV between them count as one.", "The highest power factor is sought among the dopings of 10¹⁷ to 10²¹ per cm³ that give the coefficient the carriers' own sign, and leave the Fermi level within 0.5 eV of the gap. At 900 K it is still rising at one of those limits."]}, "run_times": {"this_property": ["r²SCAN+SOC single point with band energies, 4 runs (30 atoms, 3×3×3 k-mesh): from 23 s (bands at 4 k-points) to 43 s (bands at 28 k-points) on 16 vCPUs (Intel Xeon), summing to 2.1 min.", "Gaussian-process model of a hybrid's correction to the bands, 3 runs: 1 to 2 s each on 4 vCPUs (AMD EPYC), summing to 4 s.", "HSE06+SOC single point with band energies, 3 runs (30 atoms, 2×2×2 k-mesh, light settings): from 54 s to 75 s (both of those: bands at 9 k-points) on 32 vCPUs, summing to 3.1 min.", "BoltzTraP2, band interpolation and Boltzmann transport (30 atoms, 36 bands, 21 irreducible k-points): 9 s on 4 vCPUs (AMD EPYC).", "BoltzTraP2, band interpolation and search for valleys (30 atoms, 36 bands, 21 irreducible k-points): 3 s on 4 vCPUs (AMD EPYC).", "Together these used 2.2 vCPU-hours."]}}